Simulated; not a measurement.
{"formula": "RbSrFe2Br8", "space_group": "P1", "property": "refractive index and optical absorption", "method": {"name": "r²SCAN+U+rVV10 by independent particles, moved to HSE06's gap, without excitons, local fields, phonons or spin–orbit coupling", "program": "dft", "known_error": "We have no test on magnets, and in our tests on 54 other crystals with direct gaps over 1.2 eV, it missed the refractive index measured below the gap by 3% on average."}, "notes": ["In a magnet one shift for all transitions is crude, and those within an ion's own shell, which colour many such crystals, are missing.", "The onsets share the error of HSE06's gap. In our tests on 44 magnetic insulators of 3d metals, HSE06 missed the measured gap, mostly an edge of absorption, by 0.7 eV on average, and was usually too wide.", "The remaining notes are on the crystal's structure and ground state.", "In our tests on five chlorides and bromides, the gap in r²SCAN with a U was up to 1.5 eV too narrow.", "r²SCAN+U+rVV10 can choose the wrong magnetic order, or give one to a crystal that really has none.", "With a U, an order of the d orbitals can distort a crystal far more than it really does."], "caution": "Some of these results are doubtful; see the notes after them.", "structure": {"cell": {"a": 6.159, "b": 6.469, "c": 11.21, "alpha": 86.59, "beta": 86.35, "gamma": 65.02}, "sites": [["Rb", "1a", 0, 0, 0], ["Sr", "1a", 0.9294, 0.095, 0.4636], ["Fe", "1a", 0.2436, 0.3649, 0.2288], ["Fe", "1a", 0.624, 0.5868, 0.7195], ["Br", "1a", 0.1789, 0.7525, 0.2735], ["Br", "1a", 0.2375, 0.8899, 0.7015], ["Br", "1a", 0.3925, 0.243, 0.0293], ["Br", "1a", 0.4342, 0.1113, 0.4034], ["Br", "1a", 0.5923, 0.238, 0.7035], ["Br", "1a", 0.765, 0.6067, 0.9037], ["Br", "1a", 0.8257, 0.3922, 0.2388], ["Br", "1a", 0.8957, 0.5851, 0.5594]], "relaxed_in": "r²SCAN+U+rVV10 (U = 2.5 eV on Fe)", "starting_structure": "a calculated one from the Alexandria database"}, "values": {"refractive_index_at_long_wavelengths": 1.86, "electronic_permittivity": 3.46, "refractive_index_at_589_nm": 1.98, "refractive_index_at_589_nm_by_polarisation": {"at 22° from b": 1.95, "nearly perpendicular to the bc plane": 1.96, "at 17° from c": 2.03}, "birefringence_at_long_wavelengths": 0.055, "birefringence_at_589_nm": 0.081, "abbe_number": null, "onset_of_direct_absorption_at_1_per_μm_eV": 1.65, "onset_above_band_gap_eV": 0.17, "onset_of_direct_absorption_at_10_per_μm_eV": 3.24, "direct_absorption_at_589_nm_per_μm": 0.012, "efficiency_of_an_ideal_solar_cell_0.5_μm_thick_by_direct_absorption_percent": 14.4}, "ground_state": {"method": "r²SCAN+U+rVV10", "program": "dft", "energy_above_hull_meV_per_atom": 54, "magnetic_order": "antiferromagnetic"}, "notes_on_the_results": {"notes": ["Every transition is moved up by 0.58 eV, which makes the least direct gap 1.53 eV, as in HSE06. The band gap in HSE06 is 1.49 eV, and without phonons nothing is absorbed between the two.", "The transition across r²SCAN+U+rVV10's least direct gap is forbidden or nearly so: its Kane energy 2|p|²/m is under 0.01 eV. No transition at that point up to 3.0 eV higher has a mean Kane energy of 1 eV.", "Some polarisation reaches 1 per μm at 1.55 eV, but from 1.76 to 2.20 eV none does, and only at 2.56 eV do they all. The first polarisation lies perpendicular to the ab plane and the last nearly perpendicular to the bc plane, 83° apart. In between, the strongest absorption falls back to 0.00 per μm, at 1.92 eV.", "Up to 9 eV, the mean ε₂, smoothed by 0.1 eV, has peaks of 1.4 at 3.5 eV, 1.2 at 5.1 eV and 2.2 at 6.3 eV.", "Light of 589 nm lies above the direct gap, so the index there is the real part of a complex one, which we haven't tested and which can change fast with the wavelength. The mean index rises by 0.1583 from 656 to 486 nm, for an Abbe number of 6.2, which doesn't count, since the crystal absorbs at or near those wavelengths.", "Sunlight (AM1.5G) offers 29.5 mA/cm² above the band gap of 1.49 eV, of which a film 500 nm thick on a mirror, with no reflection at its front, absorbs 13.4. With only the radiative loss of a perfect absorber with that gap, a film's efficiency would be 14.4%.", "A weaker band lies below the main absorption, and the onset at 1 per μm may be either's.", "The remaining notes are on the crystal's structure and ground state.", "The crystal's relaxation began in space group P-3 with 12 atoms in the primitive cell, and didn't keep that symmetry."]}, "run_times": {"this_property": ["HSE06 single point with band energies (24 atoms, 12 k-points, bands at 8 k-points, spin-polarised): 2.5 min on 32 vCPUs (Intel Xeon).", "r²SCAN+U+rVV10 single point with independent-particle optics (24 atoms, 54 k-points, 275 bands, k·p interpolation between the k-points, spin-polarised): 6.5 min on 16 vCPUs (Intel Xeon).", "r²SCAN+U+rVV10 single point with independent-particle optics (24 atoms, 54 k-points, 1 k-point for the optics, 70 empty bands, spin-polarised): 5.9 min on 16 vCPUs (Intel Xeon).", "Together these used 4.6 vCPU-hours."]}}